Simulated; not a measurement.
{"capacitor": "A film of polar (Pca2₁) Hf₀.₅Zr₀.₅O₂ (001), 8 cation planes thick, at the polar bulk's lattice, between Mo(110) electrodes, with 1/2 O added for each outermost cation at the top face", "model": "It's a periodic stack at 0 K, which starts as one domain with abrupt, coherent interfaces, though the search may move their outermost anions. One slab of the electrode joins the film's top to the next image's bottom, which shorts the capacitor. The cell's area is 79.2 Å², each plane has 6 of the film's cations, and the electrodes are strained onto it. The alloy is one ordered arrangement, with the same composition in every layer, so its gap can differ from a random alloy's. Unless a change is named, the film starts stoichiometric, with each face ending in half of a plane of O, one for each outermost cation. Polarisation is counted from the cubic fluorite's, with every O kept between its two planes of cations.", "method": "Plane-wave PAW DFT in VASP 6.6.1 at 520 eV, with 2 irreducible k-points, Gaussian smearing of 0.15 eV and no spin. For each face the learned potential PET-MAD proposed structures, from a basin-hopping search of the registry and the outermost atoms' places, at one orientation of the electrode. Where it found several low ones, they were ranked by three DFT steps each, in a film of 6 cation planes whose middle was held as in the bulk. The whole stack's atoms and its third cell vector were then relaxed in r²SCAN+rVV10, with PET-MAD proposing the steps. Every other method is a single point on that structure. A barrier is the distance from the Fermi level to the film's band edge, extrapolated to its outermost cations along the straight line of the electrostatic potential at its middle's atoms, whose slope is the field. In a polar (001) fluorite that line is fitted with a tail from each face, which falls to 31% a plane, so its field is the one that the middle would have without the faces' distortions. r²SCAN+rVV10's edges are those of a crystal that repeats the film's middle, on a Γ-centred mesh and without spin–orbit coupling. Each other method's edges are those, moved by its difference from r²SCAN+rVV10 in the bulk. r²SCAN+rVV10, PBEsol, LDA and RPBE, whose gaps are too small, are each self-consistent in the whole stack, as is TASK, whose gap is wider. The values with HSE06's edges keep r²SCAN+rVV10's potential and Fermi level in the stack. The polarisation is the Berry phase of the crystal that repeats the middle, and the displacement field adds the electrons' response to the film's field, by PBEsol's optical permittivity. A layer's offset is null where it lacks a fifth or more of the bulk's anions. A contact is a pair within 1.2 times the sum of its covalent radii, and isn't a bond where anions lie between two metals.", "known_errors": "These ideal interfaces miss our marks against measured ones, which are rough, oxidised and full of defects. Our 52 barriers with HSE06's edges are a mean of 0.6 eV (28%) off, counting three that we couldn't calculate as wholly wrong, and their changes between electrodes 0.47 eV (94%), with 71% of signs right. In GaN the Fermi level always came out too near the valence band, by up to 1.2 eV. In our own tests, HSE06 in the whole stack differed from its edges alone by a mean of 0.15 eV, and by up to 0.7 (25%). An electrode twice as thick moved two stacks' barriers by up to 0.07 eV (3%), and Quantum ESPRESSO matched VASP's PBEsol barriers to a mean of 0.01 eV (under 1%). The barriers' changes on switching also miss our mark. Eight are a mean of 0.7 eV (130%) from measured ones, which is worse than guessing no change. SrRuO₃'s screening length on BaTiO₃ is 2.1 and 3.4 times two measured ones. An electrode twice as thick moved two stacks' changes by 0.05 eV (14 and 10%). The four built-in voltages that we checked against measurements were a mean of 1.3 V (about 190%) off, and two had the wrong sign. These energies have no measured values to be checked against. Faces of nearly the same energy can have very different barriers, and the search can miss a lower one. Between HfO₂, Hf₀.₅Zr₀.₅O₂ and ZrO₂ on one electrode, beyond the usual shift between those films, 30% of the barriers differed by over 0.25 eV (14% of their mean), and the worst by 2.5 eV, which can reverse the change on switching. So such a difference may come from the face that was found, and not from the film or electrode.", "numerical_checks": {"polarised_upwards": "The relaxation took 5 DFT points, and left a largest force of 0.025 eV/Å. With the faces' tails fitted, r²SCAN+rVV10's voltage across the film, as the top's barrier less the bottom's, is -0.01 V, where a plain line gives -0.10. A single point with spin ended with no moment over 0.05 µB. A finer k-mesh moves PBEsol's barriers by up to 0.013 eV (0.3% of its gap), and the voltage across the film from 0.004 to 0.003 V.", "polarised_downwards": "The relaxation took 8 DFT points, and left a largest force of 0.025 eV/Å. With the faces' tails fitted, r²SCAN+rVV10's voltage across the film, as the top's barrier less the bottom's, is -0.13 V, where a plain line gives 0.02. A single point with spin ended with no moment over 0.05 µB. A finer k-mesh moves PBEsol's barriers by up to 0.012 eV (0.3% of its gap), and the voltage across the film from -0.129 to -0.143 V (by 10%)."}, "the_film's_bulk": {"lattice": "stress-free", "atoms_in_its_cell": 12, "that_cell's_r²SCAN+rVV10_edges_A": [5.245, 5.035, 5.057], "angles_deg": [90.0, 90.0, 90.0], "gaps_eV": {"r²SCAN+rVV10": 4.59, "PBEsol": 4.03, "LDA": 3.97, "RPBE": 4.14, "TASK": 5.33, "HSE06": 5.75}, "the_polar_phase's_r²SCAN+rVV10_polarisation_across_the_film_uC_per_cm2": 54.7, "its_PBEsol_optical_permittivity": 5.22}, "the_electrodes": {"crystal": "bcc Mo", "face": "Mo(110)", "r²SCAN+rVV10_bulk_a_b_c_A": [3.14, 3.14, 3.14], "principal_strains_to_fit_the_film_percent": [2.6, 0.7], "atomic_planes": 5, "atoms_in_its_first_plane": {"Mo": 11}}, "on_switching": {"about": "Each polarity has its own lowest interfaces, so these include any change in their bonding or registry, which a real electrode may not follow. The effective screening length is ε₀ times the barrier's change over the displacement field's, and is negative where that bonding outweighs the imperfect screening.", "the_bottom_electrode": {"electron_barrier_with_the_polarisation_pointing_away_less_towards_it_eV": {"r²SCAN+rVV10": 0.08, "PBEsol": 0.06, "LDA": 0.06, "RPBE": 0.06, "TASK": 0.07, "the_methods_agree_in_sign": "yes", "PBEsol_on_a_finer_k-mesh": 0.06}, "r²SCAN+rVV10_effective_screening_length_A": 0.006}, "the_top_electrode": {"electron_barrier_with_the_polarisation_pointing_away_less_towards_it_eV": {"r²SCAN+rVV10": -0.19, "PBEsol": -0.19, "LDA": -0.19, "RPBE": -0.19, "TASK": -0.19, "the_methods_agree_in_sign": "yes", "PBEsol_on_a_finer_k-mesh": -0.2}, "r²SCAN+rVV10_effective_screening_length_A": -0.016}, "built-in_voltage_as_the_top's_electron_barrier_less_the_bottom's_interpolated_to_no_displacement_field_V": {"r²SCAN+rVV10": -0.07, "PBEsol": -0.06, "LDA": -0.06, "RPBE": -0.06, "TASK": -0.07, "the_methods_agree_in_sign": "yes"}, "mean_of_the_two_electron_barriers_upwards_less_downwards_eV": {"r²SCAN+rVV10": 0.13, "PBEsol": 0.12, "LDA": 0.13, "RPBE": 0.13, "TASK": 0.13, "the_methods_agree_in_sign": "yes"}, "energy_polarised_upwards_less_downwards_J_per_m2": {"r²SCAN+rVV10": -0.16, "PBEsol": -0.15, "LDA": -0.16, "RPBE": -0.12, "the_methods_agree_in_sign": "yes", "PBEsol_on_a_finer_k-mesh": -0.14}, "r²SCAN+rVV10_voltage_on_the_top_electrode_that_would_make_both_equally_stable_to_first_order_V": 0.15}, "what_the_change_does": {"about": "These are against the same capacitor with no change. The changed face was searched afresh, so they include any change in its reconstruction or registry, which can outweigh a small change's own effect. The O comes from O₂ at 0 K, with no zero-point energy or correction of the molecule's binding.", "without_the_change": "It stays polar, with 98% of the bulk's polarisation across its middle.", "polarised_upwards": {"outcome": "It stays polar, with 99% of the bulk's polarisation across its middle.", "shift_of_the_top's_electron_barrier_eV": {"r²SCAN+rVV10": 0.05, "PBEsol": 0.06, "LDA": 0.06, "RPBE": 0.05, "TASK": 0.05, "the_methods_agree_in_sign": "too close to tell"}, "energy_of_the_change_eV_for_each_atom_added": {"r²SCAN+rVV10": -4.55, "PBEsol": -4.21, "LDA": -4.68, "RPBE": -3.68, "the_methods_agree_in_sign": "yes", "PBEsol_on_a_finer_k-mesh": -4.24}}, "polarised_downwards": {"outcome": "It stays polar, with 101% of the bulk's polarisation across its middle.", "shift_of_the_top's_electron_barrier_eV": {"r²SCAN+rVV10": -0.22, "PBEsol": -0.2, "LDA": -0.2, "RPBE": -0.21, "TASK": -0.22, "the_methods_agree_in_sign": "yes"}, "energy_of_the_change_eV_for_each_atom_added": {"r²SCAN+rVV10": -4.28, "PBEsol": -3.97, "LDA": -4.42, "RPBE": -3.48, "the_methods_agree_in_sign": "yes", "PBEsol_on_a_finer_k-mesh": -4.0}}}, "polarised_upwards": {"outcome": "It stays polar, with 99% of the bulk's polarisation across its middle.", "between_the_outermost_cation_planes_A": 17.67, "barriers_at_the_bottom_and_top_eV": {"HSE06's edges on r²SCAN+rVV10's line-up": {"for_electrons": [1.98, 1.97], "for_holes": [3.78, 3.8]}, "r²SCAN+rVV10": {"for_electrons": [1.56, 1.55], "for_holes": [3.05, 3.06]}, "PBEsol": {"for_electrons": [1.31, 1.31], "for_holes": [2.73, 2.73]}, "LDA": {"for_electrons": [1.26, 1.27], "for_holes": [2.73, 2.72]}, "RPBE": {"for_electrons": [1.37, 1.38], "for_holes": [2.78, 2.78]}, "TASK": {"for_electrons": [1.87, 1.86], "for_holes": [3.48, 3.48]}, "PBEsol_on_a_finer_k-mesh": {"for_electrons": [1.32, 1.33], "for_holes": [2.72, 2.71]}}, "upward_field_in_the_film_MV_per_cm": {"r²SCAN+rVV10": -0.1, "PBEsol": 0.0, "LDA": 0.0, "RPBE": 0.0, "TASK": 0.0}, "r²SCAN+rVV10_in_the_middle": {"upward_polarisation_of_its_structure_at_no_field_uC_per_cm2": 54.0, "upward_displacement_field_uC_per_cm2": 54.0, "strain_across_the_film_percent": 0.0}, "r²SCAN+rVV10_cation_planes_from_the_bottom": {"height_A": [0.0, 2.5, 5.04, 7.57, 10.1, 12.62, 15.16, 17.67], "cations'_offset_above_their_layer's_anions_A": [null, 0.27, 0.29, 0.29, 0.29, 0.29, 0.29, 0.28], "that_offset_in_the_bulk_A": [0.29, 0.29, 0.29, 0.29, 0.29, 0.29, 0.29, 0.29], "states_at_the_Fermi_level_per_eV_and_cation": [0.1, 0.0063, 0.00032, 2.6e-05, 3.8e-05, 0.00052, 0.0062, 0.11], "cations'_mean_Bader_charge_e": [2.45, 2.67, 2.67, 2.67, 2.67, 2.67, 2.66, 2.45]}, "r²SCAN+rVV10_interfaces": {"bottom": {"outermost_cations_to_the_electrode's_first_plane_A": 2.79, "that_plane's_buckling_A": 0.26, "outermost_non-metals'_heights_beyond_those_cations_A": {"O": [1.14, 1.17, 1.21, 1.34, 1.35, 1.48]}, "contacts_from_the_film_to_the_electrode": [{"pair": "O–Mo", "per_nm2": 18.9, "shortest_and_mean_A": [2.07, 2.19]}, {"pair": "Hf–Mo", "per_nm2": 12.6, "shortest_and_mean_A": [2.95, 3.41]}, {"pair": "Zr–Mo", "per_nm2": 13.9, "shortest_and_mean_A": [2.95, 3.41]}], "Bader_charge_of_the_electrode's_nearer_half_e_per_nm2": 3.06, "outermost_non-metals'_mean_Bader_charges_e": {"O": -1.25}, "search": "PET-MAD relaxed 192 structures, and DFT tried 4. In J/m² over the chosen one they had 0.00, 0.04, 0.14, 0.15 in r²SCAN+rVV10, roughly, and 0.00, 0.05, 0.10, 0.11 on PET-MAD."}, "top": {"outermost_cations_to_the_electrode's_first_plane_A": 2.7, "that_plane's_buckling_A": 0.32, "outermost_non-metals'_heights_beyond_those_cations_A": {"O": [0.39, 0.46, 0.64, 0.92, 0.96, 0.98, 1.03, 1.12, 1.33]}, "contacts_from_the_film_to_the_electrode": [{"pair": "O–Mo", "per_nm2": 20.2, "shortest_and_mean_A": [2.09, 2.2]}, {"pair": "Hf–Mo", "per_nm2": 12.6, "shortest_and_mean_A": [2.92, 3.33]}, {"pair": "Zr–Mo", "per_nm2": 13.9, "shortest_and_mean_A": [2.93, 3.31]}], "Bader_charge_of_the_electrode's_nearer_half_e_per_nm2": 3.63, "outermost_non-metals'_mean_Bader_charges_e": {"O": -1.25}, "search": "PET-MAD relaxed 192 structures, and DFT tried 4. In J/m² over the chosen one they had 0.00, 0.08, 0.19, 0.10 in r²SCAN+rVV10, roughly, and 0.00, 0.08, 0.10, 0.14 on PET-MAD."}}, "r²SCAN+rVV10_structure": {"formula": "O99Hf24Zr24Mo55", "cell_A": [[5.245, 0.0, 0.0], [0.005, 15.105, 0.0], [-2.031, -3.518, 31.818]], "only_these_atoms_are_printed": "those from 0.7 Å inside the outermost cations' planes to 3.7 Å outside", "atoms_x_y_z_A": "Mo 0.69 14.68 -2.93; Mo 3.43 13.15 -2.92; Mo 2.11 6.35 -2.90; Mo 4.92 5.03 -2.85; Mo 3.89 10.61 -2.83; Mo 2.44 3.54 -2.75; Mo 0.98 11.87 -2.72; Mo 1.55 9.32 -2.71; Mo 3.02 0.80 -2.69; Mo 4.37 7.66 -2.67; Mo 5.20 2.12 -2.66; O 1.34 4.99 -1.48; O 4.14 3.72 -1.35; O 3.39 9.18 -1.34; O 0.73 13.46 -1.21; O 3.32 14.31 -1.17; O 0.65 8.32 -1.14; Hf 5.07 14.98 -0.05; Zr 2.45 7.65 -0.03; Zr 2.44 12.70 -0.02; Hf 5.08 9.99 -0.01; Zr 2.60 2.53 0.02; Hf 5.14 4.99 0.09; O 0.81 1.58 0.62; O 3.42 5.98 0.68; O 3.42 11.02 0.70; Hf 0.25 2.60 17.45; Zr 2.72 5.01 17.64; Zr 2.83 15.09 17.66; Hf 0.18 12.69 17.70; Hf 0.09 7.59 17.74; Zr 2.79 9.93 17.81; O 1.94 6.81 18.05; O 4.59 5.74 18.12; O 3.88 11.52 18.30; O 1.44 1.20 18.59; O 1.23 11.12 18.62; O 4.52 14.40 18.65; O 4.01 2.06 18.70; O 1.25 3.82 18.78; O 1.76 13.70 19.00; Mo 1.90 7.13 20.19; Mo 4.60 5.69 20.24; Mo 0.48 0.13 20.27; Mo 1.31 9.75 20.33; Mo 4.20 8.45 20.35; Mo 2.80 1.58 20.37; Mo 3.43 13.86 20.42; Mo 5.15 2.92 20.44; Mo 3.87 11.15 20.45; Mo 1.09 12.37 20.47; Mo 2.31 4.34 20.51"}}, "polarised_downwards": {"outcome": "It stays polar, with 101% of the bulk's polarisation across its middle.", "between_the_outermost_cation_planes_A": 17.63, "barriers_at_the_bottom_and_top_eV": {"HSE06's edges on r²SCAN+rVV10's line-up": {"for_electrons": [1.91, 1.78], "for_holes": [3.85, 3.98]}, "r²SCAN+rVV10": {"for_electrons": [1.48, 1.35], "for_holes": [3.12, 3.25]}, "PBEsol": {"for_electrons": [1.25, 1.12], "for_holes": [2.78, 2.91]}, "LDA": {"for_electrons": [1.2, 1.07], "for_holes": [2.78, 2.91]}, "RPBE": {"for_electrons": [1.31, 1.18], "for_holes": [2.83, 2.97]}, "TASK": {"for_electrons": [1.8, 1.67], "for_holes": [3.54, 3.66]}, "PBEsol_on_a_finer_k-mesh": {"for_electrons": [1.27, 1.12], "for_holes": [2.77, 2.91]}}, "upward_field_in_the_film_MV_per_cm": {"r²SCAN+rVV10": -0.7, "PBEsol": -0.7, "LDA": -0.7, "RPBE": -0.8, "TASK": -0.7}, "r²SCAN+rVV10_in_the_middle": {"upward_polarisation_of_its_structure_at_no_field_uC_per_cm2": -55.5, "upward_displacement_field_uC_per_cm2": -55.9, "strain_across_the_film_percent": -0.1}, "r²SCAN+rVV10_cation_planes_from_the_bottom": {"height_A": [0.0, 2.49, 5.01, 7.53, 10.06, 12.59, 15.12, 17.63], "cations'_offset_above_their_layer's_anions_A": [null, -0.29, -0.3, -0.3, -0.29, -0.29, -0.28, -0.32], "that_offset_in_the_bulk_A": [-0.29, -0.29, -0.29, -0.29, -0.29, -0.29, -0.29, -0.29], "states_at_the_Fermi_level_per_eV_and_cation": [0.17, 0.0088, 0.00071, 5.4e-05, 2e-05, 0.00025, 0.0035, 0.058], "cations'_mean_Bader_charge_e": [2.26, 2.66, 2.67, 2.67, 2.67, 2.67, 2.67, 2.59]}, "r²SCAN+rVV10_interfaces": {"bottom": {"outermost_cations_to_the_electrode's_first_plane_A": 2.56, "that_plane's_buckling_A": 0.31, "outermost_non-metals'_heights_beyond_those_cations_A": {"O": [0.27, 0.36, 0.47, 0.82, 0.84, 1.08]}, "contacts_from_the_film_to_the_electrode": [{"pair": "O–Mo", "per_nm2": 11.4, "shortest_and_mean_A": [2.11, 2.18]}, {"pair": "Hf–Mo", "per_nm2": 13.9, "shortest_and_mean_A": [2.78, 3.27]}, {"pair": "Zr–Mo", "per_nm2": 13.9, "shortest_and_mean_A": [2.79, 3.18]}], "the_film_is_reconstructed_here": "Its atoms under the outermost cations lie up to 0.8 Å from the bulk's sites.", "Bader_charge_of_the_electrode's_nearer_half_e_per_nm2": 0.36, "outermost_non-metals'_mean_Bader_charges_e": {"O": -1.26}, "search": "PET-MAD relaxed 192 structures, and DFT tried 4. In J/m² over the chosen one they had 0.17, 0.00, 0.04, 0.03 in r²SCAN+rVV10, roughly, and -0.03, 0.00, 0.01, 0.01 on PET-MAD."}, "top": {"outermost_cations_to_the_electrode's_first_plane_A": 3.02, "that_plane's_buckling_A": 0.36, "outermost_non-metals'_heights_beyond_those_cations_A": {"O": [1.24, 1.28, 1.28, 1.29, 1.57, 1.67, 1.72, 1.76, 1.79]}, "contacts_from_the_film_to_the_electrode": [{"pair": "O–Mo", "per_nm2": 29.0, "shortest_and_mean_A": [2.05, 2.19]}, {"pair": "Zr–Mo", "per_nm2": 12.6, "shortest_and_mean_A": [3.0, 3.57]}, {"pair": "Hf–Mo", "per_nm2": 10.1, "shortest_and_mean_A": [3.19, 3.45]}], "Bader_charge_of_the_electrode's_nearer_half_e_per_nm2": 6.59, "outermost_non-metals'_mean_Bader_charges_e": {"O": -1.23}, "search": "PET-MAD relaxed 192 structures, and DFT tried 4. In J/m² over the chosen one they had 0.00, 0.11, 0.11, 0.14 in r²SCAN+rVV10, roughly, and 0.00, 0.17, 0.20, 0.20 on PET-MAD."}}, "r²SCAN+rVV10_structure": {"formula": "O99Hf24Zr24Mo55", "cell_A": [[5.245, 0.0, 0.0], [0.005, 15.105, 0.0], [-1.517, -0.183, 31.888]], "only_these_atoms_are_printed": "those from 0.7 Å inside the outermost cations' planes to 3.7 Å outside", "atoms_x_y_z_A": "Mo 2.86 0.55 -2.72; Mo 0.02 1.95 -2.69; Mo 0.95 11.54 -2.59; Mo 1.29 8.79 -2.58; Mo 3.88 10.18 -2.57; Mo 1.60 6.10 -2.57; Mo 3.99 7.43 -2.56; Mo 2.26 3.30 -2.56; Mo 4.60 4.78 -2.47; Mo 0.56 14.26 -2.46; Mo 3.27 12.83 -2.42; O 4.11 1.09 -1.08; O 3.84 8.78 -0.84; O 3.63 3.65 -0.82; O 1.20 8.92 -0.47; O 0.69 14.30 -0.36; O 3.26 13.16 -0.27; Zr 2.53 10.32 -0.11; Zr 2.51 5.19 -0.09; Hf 5.22 7.43 -0.07; Hf 5.18 12.47 -0.01; Zr 2.58 15.05 0.05; Hf 5.08 2.51 0.23; O 1.90 9.11 16.94; Zr 2.72 12.52 17.55; Hf 0.29 5.04 17.56; Hf 0.21 10.09 17.65; Hf 0.14 0.13 17.66; Zr 2.81 7.48 17.68; Zr 2.78 2.29 17.68; O 3.84 0.88 18.87; O 1.48 11.26 18.91; O 1.18 1.61 18.91; O 1.69 6.15 18.92; O 4.03 9.97 19.20; O 4.25 7.14 19.30; O 4.85 4.42 19.35; O 0.66 14.11 19.39; O 3.49 12.74 19.42; Mo 2.05 9.81 20.44; Mo 0.93 3.06 20.53; Mo 5.04 8.66 20.56; Mo 1.69 12.63 20.63; Mo 0.29 5.90 20.63; Mo 2.57 7.17 20.65; Mo 3.17 4.20 20.65; Mo 4.53 11.34 20.72; Mo 4.19 14.16 20.73; Mo 1.28 0.43 20.78; Mo 3.69 1.70 20.79"}}, "run_times": ["r²SCAN+rVV10 relaxation of the film's bulk crystal in VASP (12 atoms): 974 s on 32 vCPUs (AMD EPYC).", "r²SCAN+rVV10, PBEsol, LDA, RPBE, TASK band edges of the film's bulk crystal in VASP (12 atoms): 110 s on 32 vCPUs (AMD EPYC).", "HSE06 band edges of the film's bulk crystal in VASP (12 atoms): 2,856 s on 32 vCPUs (AMD EPYC).", "r²SCAN+rVV10 Berry phases and PBEsol optical permittivity of the film's bulk crystal in VASP (12 atoms): 1,084 s on 32 vCPUs (AMD EPYC).", "r²SCAN+rVV10 relaxation of an electrode's bulk crystal in VASP (2 atoms): 164 s on 16 vCPUs (AMD EPYC).", "r²SCAN+rVV10 relaxation and single points of a molecule in VASP (2 atoms): 313 s on 16 vCPUs (AMD EPYC).", "search for an interface's structure with the learned potential PET-MAD, 4 runs (127 to 130 atoms): 887 to 1,125 s each on 32 vCPUs (AMD EPYC).", "first relaxation of a capacitor with the learned potential PET-MAD, 18 runs (163 to 202 atoms): 13 to 61 s each on 8 vCPUs (AMD EPYC, Intel Xeon).", "r²SCAN+rVV10 relaxation of a capacitor in VASP, with steps from PET-MAD, 19 runs (163 to 202 atoms): 1,521 to 7,535 s each on 32 vCPUs (AMD EPYC, Intel Xeon).", "r²SCAN+rVV10 single point of a capacitor in VASP, with Bader charges by critic2, 3 runs (199 to 202 atoms): 1,245 to 2,614 s each on 32 vCPUs (AMD EPYC, Intel Xeon).", "PBEsol, LDA, RPBE single points of a capacitor in VASP, 3 runs (199 to 202 atoms): 2,089 to 2,344 s each on 32 vCPUs (AMD EPYC).", "PBEsol single point of a capacitor in VASP, 3 runs (199 to 202 atoms): 1,332 to 1,479 s each on 32 vCPUs (AMD EPYC, Intel Xeon).", "r²SCAN+rVV10 single point of a capacitor with spin in VASP, 3 runs (199 to 202 atoms): 4,099 to 4,605 s each on 32 vCPUs (AMD EPYC).", "TASK single point of a capacitor in VASP, 3 runs (199 to 202 atoms): 1,869 to 3,344 s each on 32 vCPUs (AMD EPYC, Intel Xeon).", "r²SCAN+rVV10 band edges and Berry phase of a crystal that repeats the film's middle in VASP, 3 runs (12 atoms): 83 to 127 s each on 32 vCPUs (AMD EPYC)."]}